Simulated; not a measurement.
{"formula": "LiAg2Sn", "space_group": "Fm-3m", "property": "orbital make-up of the electronic states", "method": {"name": "r²SCAN, with Löwdin's projections of the states", "program": "our DFT code", "known_error": "In our tests on 61 crystals, our DFT code and VASP agreed within 0.05 eV on a centre and 1 point on a share nine times in ten, but another choice of orbitals often changes a share by 10 to 60% of itself, and typically moves a centre by 0.1 eV, or by 0.3 for an early metal's d and 0.7 for a metal's p."}, "notes": ["Our DFT code projects the states on free atoms' orbitals, made orthogonal by Löwdin's method, and our own script averages over energy, so counts and shares are approximate.", "A shell's centre is the mean energy of the middle 80% of its filled states, over all its element's atoms, and its marks are the means around their 10% and 90% points. Its count includes its share of the bonds, so a formally empty shell has one too.", "Energies are from the Fermi level, and states are counted down to −12 eV, or −17 for Sn 5s and Sn 5p. A shell may have gaps between its marks, so its centre is a mean and needn't be a level. Weight in a distant band can pull a mark far out, and the centre too.", "Densities of states are of both spins, and are converged to about 5%, except beside narrow peaks and in dips. Those at the Fermi level are averaged over about 0.1 eV, so beside a steep edge they take in its tail.", "The rest of the states lies in shells that aren't named, such as most elements' outer s, or in no orbital, as between the atoms. Most metals' empty p shells aren't projected on, so their neighbours' counts and shares take in part of that weight.", "These states are calculated without spin–orbit coupling, which would split Sn 5p."], "caution": "The crystal's structure or ground state is in some doubt; see the notes after the results.", "structure": {"cell": {"a": 6.619}, "sites": [["Li", "4a", 0, 0, 0], ["Ag", "8c", 0.25, 0.25, 0.25], ["Sn", "4b", 0.5, 0.5, 0.5]], "relaxed_in": "r²SCAN", "starting_structure": "a measured one from the Crystallography Open Database"}, "values": {"filled_shells": {"Ag 4d": {"electrons_per_atom": 9.8, "centre_eV": -5.22, "lower_mark_eV": -5.9, "upper_mark_eV": -4.3}, "Sn 5s": {"electrons_per_atom": 1.6, "centre_eV": -7.74, "lower_mark_eV": -9.3, "upper_mark_eV": -2.1}, "Sn 5p": {"electrons_per_atom": 3.5, "centre_eV": -2.97, "lower_mark_eV": -6.0, "upper_mark_eV": -0.6}}, "states_at_the_fermi_level_per_eV_per_atom": 0.23, "mean_states_per_eV_per_atom_in_ranges_from_the_fermi_level": {"−1.5 to 0 eV": 0.29, "−0.3 to 0 eV": 0.24, "0 to 0.3 eV": 0.22, "0 to 1.5 eV": 0.16}, "shares_at_the_fermi_level_percent": {"Sn 5p": 62, "Ag 4d": 11, "Sn 5s": 6, "the rest": 21}, "states_at_the_fermi_level_per_eV_per_atom_of_its_element": {"Ag 4d": 0.052, "Sn 5s": 0.05, "Sn 5p": 0.56}}, "ground_state": {"method": "r²SCAN", "program": "our DFT code", "energy_above_hull_meV_per_atom": 10, "magnetic_order": "none"}, "notes_on_the_results": {"notes": ["Within 1.5 eV of the Fermi level the density of states, per eV and atom and averaged over about 0.1 eV, is highest (0.33) at the lower end of that range. Within 1.5 eV of the Fermi level it is lowest (0.11) at +1.10 eV.", "The remaining notes are on the crystal's structure and ground state.", "Learned potentials relaxed some other structures of this formula and put them higher, and DFT didn't calculate them, so one may still be lower."]}, "run_times": {"this_property": ["Our DFT code, r²SCAN single point with density of states (4 atoms, 9×9×9 k-mesh, 17×17×17 k-mesh for the density of states): 12 s on 4 vCPUs (AMD EPYC)."]}}